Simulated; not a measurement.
{"formula": "La2IrPdAs2O2", "space_group": "P-4m2", "property": "surface energy and work function", "of": {"face": "(1 0 2)", "terminations": ["PdO, with As at 0.57 Å beneath it as cut", "IrO, with As at 0.57 Å beneath it as cut"]}, "method": {"name": "r²SCAN on a slab", "program": "dft", "known_error": "In our r²SCAN tests, work functions were 0.2 eV too low on average and up to 0.7 (37 faces of 16 crystals), and five elements' mean surface energies within 21% of measurement; compounds' are untested."}, "notes": ["The surface stress is rough: in our test on one face of a metal, it went from 0.8 to 1.9 N/m with the mesh and the thickness.", "The slab's two sides differ, so its energy and stress are their means, and any pair of numbers is in the order of the terminations.", "The slab is bare and stoichiometric. A learned potential (PET-OMat) chose its cut and starting positions, from which r²SCAN relaxed it, with its middle held. A reconstruction may have been missed, and no other thickness was tried.", "The values leave out spin–orbit coupling."], "structure": {"cell": {"a": 4.193, "c": 8.443}, "sites": [["La", "2g", 0, 0.5, 0.3618], ["Ir", "1a", 0, 0, 0], ["Pd", "1b", 0.5, 0.5, 0], ["As", "2g", 0, 0.5, 0.8451], ["O", "1c", 0.5, 0.5, 0.5], ["O", "1d", 0, 0, 0.5]], "relaxed_in": "r²SCAN", "starting_structure": "a calculated one from the Open Quantum Materials Database", "slab": {"atoms": 32, "thickness_A": 11.9, "surface_cell": {"a": 4.19, "b": 11.9, "gamma": 90.0}}}, "values": {"mean_surface_energy_J_per_m2": 0.7, "work_function_eV": [3.33, 3.62], "mean_tensile_surface_stress_averaged_over_directions_N_per_m": 1.0, "outer_atoms_move_out_from_slab_middle_A": [{"O": -0.13, "Pd": -0.35}, {"O": -0.13, "Ir": -0.57}]}, "ground_state": {"method": "r²SCAN", "program": "dft", "energy_above_hull_meV_per_atom": 29, "magnetic_order": "none"}, "notes_on_the_results": {"notes": ["The cut breaks 8.0 La–As (3.44 Å), 4.0 Ir–Pd (2.97 Å), 4.0 La–O (2.40 Å), 2.0 Ir–As (2.47 Å) and 2.0 Pd–As (2.47 Å) bonds per nm², for the two new faces together."]}, "run_times": {"this_property": ["The learned potential PET-OMat, first guess at the structure, which DFT may not use (8 atoms): 13 s on 4 vCPUs (AMD EPYC).", "The learned potential PET-OMat, screening and relaxations of candidate slabs, 3 runs (at most 112 atoms): from 29 s (1 face) to 4.8 min (13 faces) on 16 vCPUs (AMD EPYC), summing to 6.1 min.", "r²SCAN relaxation in a fixed cell, 3 runs (cell with vacuum): from 22 s (16 atoms, 81 k-points, 5 steps) to 2.1 min (32 atoms, 36 k-points, 6 steps) on 16 vCPUs, summing to 3.5 min.", "r²SCAN single point, 3 runs (cell with vacuum): from 20 s (16 atoms, 169 k-points) to 39 s (32 atoms, 65 k-points) on 16 vCPUs (AMD EPYC), summing to 95 s.", "r²SCAN single point, 3 runs (8 atoms): from 72 s (1,352 k-points) to 3.2 min (1,430 k-points) on 4 vCPUs (Intel Xeon), summing to 6.5 min.", "Together these used 3.5 vCPU-hours.", "These runs were for 3 cuts of its faces together."]}}